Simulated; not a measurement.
{"formula": "Ba2YCu3O7", "space_group": "Pmmm", "property": "a calculation that gave no result", "of": "relaxed structure and ground state", "method": {"name": "r²SCANh", "program": "dft", "in_general": "The crystal is relaxed with density functional theory in a plane-wave PAW code, using r²SCANh, a hybrid of r²SCAN with a tenth of exact exchange, with spin. DFT starts from a learned potential's guess (PET-MAD or PET-OMat) where that lies near the starting structure, and from the starting structure too where the guess goes far. A few collinear magnetic orders are tried wherever a moment survives, and the relaxation keeps the starting symmetry unless such an order lowers it. All this is at 0 K, for perfectly ordered crystals, without zero-point energy, spin–orbit coupling, a Hubbard U or long-range dispersion forces. Here r²SCAN relaxes each crystal first and searches its magnetic orders. r²SCANh then relaxes it again on a coarser k-mesh, and its energy is corrected to the usual mesh by the change that r²SCAN shows between the two. That leaves an error of about 2 meV per atom in an insulator, and up to 20 in a metal. Where both functionals give a crystal no moments and a gap of over 0.15 eV, and r²SCAN shows that the coarser mesh displaces its structure, that is corrected in the same way."}, "notes": ["Its times may leave out other runs that it had begun."], "structure": {"relaxed_in": null, "starting_structure": "a measured one from the Crystallography Open Database", "before_relaxation": {"space_group": "Pmmm", "cell": {"a": 3.814, "b": 3.881, "c": 11.639}, "sites": [["Ba", "2q", 0, 0, 0.3173], ["Y", "1a", 0, 0, 0], ["Cu", "1h", 0.5, 0.5, 0.5], ["Cu", "2t", 0.5, 0.5, 0.1455], ["O", "1d", 0.5, 0, 0.5], ["O", "2r", 0, 0.5, 0.1225], ["O", "2s", 0.5, 0, 0.123], ["O", "2t", 0.5, 0.5, 0.3412]]}}, "notes_on_the_results": {"notes": ["It was stopped before it finished."]}, "run_times": {"this_calculation": ["r²SCAN single point, 8 runs (13 atoms): from 13 s (120 k-points, light settings) to 40 s (120 k-points, spin-polarised, light settings) on 4 vCPUs, summing to 3.2 min.", "r²SCAN single point, 10 runs (spin-polarised): from 8 s (26 atoms, 64 k-points, light settings) to 1.7 min (13 atoms, 486 k-points) on 16 vCPUs, summing to 4.6 min.", "r²SCAN relaxation, 3 runs (5 steps): from 21 s (13 atoms, 486 k-points) to 38 s (13 atoms, 240 k-points, spin-polarised) on 16 vCPUs, summing to 80 s.", "r²SCAN+U single point, 10 runs: from 13 s (13 atoms, 120 k-points, spin-polarised, light settings) to 34 s (26 atoms, 25 k-points, spin-polarised, light settings) on 4 vCPUs, summing to 4.1 min.", "r²SCAN+U single point, 16 runs (spin-polarised): from 9 s (26 atoms, 60 k-points, light settings) to 44 s (26 atoms, 243 k-points) on 16 vCPUs, summing to 5.0 min.", "r²SCAN+U search for the lowest filling of the orbitals, 2 runs (spin-polarised, light settings): 15 s (26 atoms, 9 k-points) and 2.6 min (13 atoms, 18 k-points) on 4 vCPUs (Intel Xeon).", "r²SCANh single point, 4 runs (26 atoms, 64 k-points, spin-polarised): 7.5 to 24 min each on 32 vCPUs, summing to 58 min.", "r²SCANh single point, 2 runs (13 atoms, 128 k-points): 70 to 89 s each on 16 vCPUs (AMD EPYC).", "PBEsol+U single point (26 atoms, 9 k-points, spin-polarised): 26 s on 4 vCPUs (Intel Xeon).", "PBEsol+U search for the lowest filling of the orbitals, 2 runs (26 atoms, 9 k-points, spin-polarised, light settings): 58 s to 2.7 min each on 4 vCPUs (Intel Xeon).", "PBEsol+U single point, 3 runs (26 atoms, 9 k-points, spin-polarised): 26 to 30 s each on 4 vCPUs (Intel Xeon), summing to 85 s.", "r²SCANh relaxation, unfinished, 2 runs (26 atoms, 64 k-points, spin-polarised): 10 h each on 32 vCPUs.", "Together these used 676 vCPU-hours."]}}